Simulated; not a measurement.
{"subject": "Diffusion of one Mo adatom on W(110) with Ir in a quarter of its top layer", "series": ["Adatoms on W(110) with Ir in a quarter of its top layer, in which the adatom changes", "Mo adatoms on W(110), with a solute in a quarter of its top layer, in which the solute changes"], "substrate": "The cell has Ir₄W₆₀ and one adatom, in 10.95 × 10.95 Å at 109°, and is 22.2 Å high. It was cut from the bcc crystal (a = 3.162 Å in r²SCAN+rVV10), with close-packed rows along x, and its lowest 32 atoms are held. The added element's arrangement is a chosen model, p(2×2), and wasn't compared with others, such as mixed, clustered or misfitted ones. The clean slab was relaxed in each semilocal method, also from one random shake, which found nothing lower by over 0.02 eV. No other reconstruction was tried, whatever the real face does.", "method": {"r²SCAN+rVV10": "Plane-wave PAW in the DFT code, with a cutoff of 570 eV (the middle of a smooth one), 3 × 3 k-points centred on Γ, Gaussian smearing of 0.15 eV extrapolated to zero, and a dipole correction. Sites and saddles were run without spin, unless a test of each found a lower magnetic state. Each site and saddle is converged to 0.03 eV/Å on DFT's own forces, and each saddle's DFT curvature along its path is negative or nearly zero, unless a doubt says otherwise. Forces had an SCF tolerance of 1e-6 eV an atom, which is looser than the default. Each energy had the default, and the program's search for lower electronic states.", "PBEsol": "Converged in the same way at its own lattice constant (-0.2%), with a cutoff of 420 eV. Its points began at r²SCAN+rVV10's, and it had no search of its own for other sites or paths.", "RPBE": "Converged in the same way at its own lattice constant (+1.1%), with a cutoff of 420 eV. Its points began at r²SCAN+rVV10's, and it had no search of its own for other sites or paths.", "search": "The learned potential PET-MAD-S v1.6.0 and then PET-OMat-S v1.0.0, corrected to this case's 21 r²SCAN+rVV10 points, proposed the structures. From 14 unlike places it found 2 sites and traced 5 paths between sites, and 6 exchanges with one surface atom, of which DFT followed the lowest if it came within about 0.6 eV of the hops. Every energy here is DFT's, but which sites a saddle joins, and the stability of each point in other directions, rest on that corrected potential. An exchange that DFT didn't follow can still end far below the adatom's lowest site.", "left_out": "The energies have no zero-point or thermal part, and no spin–orbit coupling. The cell is neutral, and the surface has no defects but those named."}, "known_errors": ["No measurement on a strained, capped, alloyed or partly covered metal was compared. Against 87 measured barriers on flat faces, mostly of metals, r²SCAN+rVV10's median error is 26% (0.08 eV), more often too high than too low, which misses our mark of 20%. Between cases that share an adatom or a substrate and differ by over 0.1 eV, it has the right order in 169 of 186 pairs, with a mean error of 47% of the mean difference. The measurements have errors too, and those of different laboratories sometimes differ severalfold. On the 67 that all three have, the median errors are 25% in r²SCAN+rVV10, 26% in PBEsol and 19% in RPBE.", "Against 26 measured adsorption energies of metal atoms, nearly all on metals, r²SCAN+rVV10's median error is 26% (0.53 eV; always guessing the measured median gives 15%), and it binds too strongly in 21. That misses our mark of 10%.", "A harder search from other starts, begun on another potential, was made for 24 random cases of this sort. It changed none of 31 barriers by over 0.03 eV, and 2 more had a value in only one of the searches. Rearranged structures are only met by chance, and it met one over 0.1 eV below the usual search's lowest in 1 of those cases. In one its lowest site was 1.6 eV (20%) higher.", "In 15 random cases on flat metals, two more layers with a finer k-mesh and more vacuum changed barriers by a mean of 0.01 eV (2% of their mean size) and at most 0.03 eV, and adsorption energies by a mean of 0.04 eV (1% or less of their mean size) and at most 0.14 eV. In 1 case the larger cell gave no barrier. In one more the two cells' lowest sites were unlike structures, 2.8 eV apart.", "In 11 random cases on flat metals, a wider cell changed barriers by a mean of 0.01 eV (3% of their mean size) and at most 0.07 eV, and adsorption energies by a mean of 0.04 eV (1% of their mean size) and at most 0.11 eV. In one more the two cells' lowest sites were unlike structures, 1.1 eV apart."], "meanings": "An adsorption energy is from the clean slab and the free atom, and is negative where the atom binds. A barrier for hopping is the highest saddle on the lowest route that was found from the adatom's lowest site to a copy of it, less that site's energy. A structure counts as rearranged, and not as a site, if an atom of the slab has left its place, or if the adatom lies over 2 Å below where it would touch the slab from above (by covalent radii).", "energies_eV": {"barrier for hopping, in the easiest direction": {"r²SCAN+rVV10": 1.275, "PBEsol": 1.29, "RPBE": 1.169}, "adsorption energy": {"r²SCAN+rVV10": -5.299, "PBEsol": -6.352, "RPBE": -5.077}}, "agreement_between_methods": ["The barrier for hopping spans 0.121 eV among these 3 methods, or 10% of their mean size.", "The adsorption energy spans 1.275 eV among these 3 methods, or 23% of their mean size.", "They agree on the sign of each energy that more than one of them gives."], "rates_per_second": {"about": "At 25, 100, 250 and 400 °C, for crossing one copy of that saddle from the site that its barrier counts from, by transition-state theory with no tunnelling or recrossing. Every method takes r²SCAN+rVV10's prefactors, which treat the adatom alone, on a held slab, as a quantum harmonic oscillator. The prefactors haven't been checked against measurements, and an error of 0.1 eV in a barrier changes a rate 49-fold at 25 °C and 5.6-fold at 400 °C.", "hopping, in the easiest direction": {"prefactor": "3.3e12, 3.3e12, 3.3e12, 3.3e12 (from vibrations of 3.1, 4.8 and 6.9 THz at the site, and 4.1 and 7.5 THz across the saddle)", "r²SCAN+rVV10": "9.4e-10, 2.0e-5, 1.7e0, 9.5e2", "PBEsol": "5.2e-10, 1.3e-5, 1.2e0, 7.3e2", "RPBE": "5.8e-8, 5.4e-4, 1.8e1, 5.9e3", "fastest_over_slowest": "1.1e2, 43, 15, 8.1"}}, "routes_in_r²SCAN+rVV10": {"barrier for hopping, in the easiest direction": "Routes of this height span the whole plane. On the corrected potential one of them has 2 moves, of 2.4 and 3.1 Å, and advances by (-1.8, 5.2) Å."}, "sites_and_saddles_in_r²SCAN+rVV10": {"lowest site": {"place": "a long bridge (the lattice's own site)", "nearest_neighbours_A": "1 Ir at 2.43, 1 W at 2.46, 2 W at 2.64", "height_over_the_clean_slab's_outermost_atom_A": 1.59, "most_displaced_atom_of_the_slab": "Ir, by 0.34 Å", "adatom's_Bader_charge_e": 0.12, "adatom's_Hirshfeld_moment_muB": 0.0, "change_in_the_work_function_eV": -0.47, "atoms_around_the_adatom_A": "Mo 0.00 0.00 0.00; Ir -1.06 -1.50 -1.60; W 1.08 1.52 -1.61; W 1.83 -1.12 -1.54; W -1.67 1.36 -1.54; W 0.04 0.06 -3.73; W 0.05 -3.84 -1.58; W -3.64 -1.24 -1.58"}, "saddle of the hop": {"energy_over_the_lowest_site_eV": 1.275, "place": "a short bridge", "nearest_neighbours_A": "1 W at 2.32, 1 W at 2.40", "height_over_the_clean_slab's_outermost_atom_A": 1.83, "most_displaced_atom_of_the_slab": "W, by 0.15 Å", "adatom's_Bader_charge_e": 0.06, "adatom's_Hirshfeld_moment_muB": 0.0, "change_in_the_work_function_eV": -0.47, "adatom's_rough_share_of_the_motion_along_the_path": 0.89, "atoms_around_the_adatom_A": "Mo 0.00 0.00 0.00; W 0.51 -1.33 -1.83; W -0.43 1.41 -1.89; W 2.24 1.24 -1.73; Ir -2.28 -1.22 -1.90; W -3.15 1.34 -1.79; Ir 3.31 -1.28 -1.95"}, "other site 1": {"energy_over_the_lowest_site_eV": 0.162, "place": "0.3 Å from a long bridge (the lattice's own site)", "nearest_neighbours_A": "2 W at 2.39", "height_over_the_clean_slab's_outermost_atom_A": 1.79, "most_displaced_atom_of_the_slab": "Ir, by 0.15 Å", "adatom's_Bader_charge_e": 0.11, "adatom's_Hirshfeld_moment_muB": 0.0, "change_in_the_work_function_eV": -0.5, "atoms_around_the_adatom_A": "Mo 0.00 0.00 0.00; W 0.63 1.49 -1.76; W -1.20 -1.09 -1.76; Ir 1.63 -1.15 -1.80; W -2.10 1.48 -1.78; W -0.26 0.19 -3.98; W -0.28 -3.70 -1.83; W 3.39 1.50 -1.83"}}, "clean_surface": {"work_function_eV": {"r²SCAN+rVV10": 4.91, "PBEsol": 4.87, "RPBE": 4.62}, "top_layer's_d_band_centre_from_the_Fermi_level_eV": {"r²SCAN+rVV10": {"Ir": -2.32, "W": -0.14}}}, "free_atom": {"moment_muB": {"r²SCAN+rVV10": 6.0, "PBEsol": 6.0, "RPBE": 6.0}}, "run_times": ["r²SCAN+rVV10 relaxation of a bulk metal in the DFT code (1 atoms): 9 s on 8 vCPUs (AMD EPYC).", "r²SCAN+rVV10 relaxation of a clean slab (64 atoms): 623 s on 16 vCPUs (AMD EPYC).", "search for sites and paths on the learned potential PET-MAD-S v1.6.0 (65 atoms): 425 s on 8 vCPUs (AMD EPYC).", "r²SCAN+rVV10 single points that steer the search in the DFT code, 6 runs (65 atoms): 171 to 1,294 s each on 16 vCPUs (AMD EPYC, AMD EPYC 9R45, Intel Xeon).", "search for sites and paths on the learned potential PET-OMat-S v1.0.0, corrected to the DFT points so far, 3 runs (65 atoms): 129 to 353 s each on 8 vCPUs (AMD EPYC, Intel Xeon).", "r²SCAN+rVV10 points that settle a minimum, and its search for lower states, in the DFT code, 2 runs (65 atoms): 772 to 1,290 s each on 16 vCPUs (AMD EPYC, Intel Xeon).", "r²SCAN+rVV10 points that settle a saddle, and its search for lower states, in the DFT code (65 atoms): 943 s on 16 vCPUs (AMD EPYC).", "r²SCAN+rVV10 single point of a clean slab, with the search for lower states, in the DFT code (64 atoms): 1,872 s on 16 vCPUs (Intel Xeon).", "r²SCAN+rVV10 states of a free atom in the DFT code (1 atoms): 34 s on 8 vCPUs (AMD EPYC).", "r²SCAN+rVV10 single points for the adatom's vibrations in the DFT code, 2 runs (65 atoms): 293 to 710 s each on 16 vCPUs (AMD EPYC, AMD EPYC 9755).", "PBEsol relaxation of a bulk metal in the DFT code (1 atoms): 8 s on 8 vCPUs (AMD EPYC).", "PBEsol relaxation of a clean slab, 2 runs (64 atoms): 54 to 545 s each on 16 vCPUs (Intel Xeon).", "PBEsol single point of a clean slab, with the search for lower states, in the DFT code (64 atoms): 265 s on 16 vCPUs (AMD EPYC).", "PBEsol states of a free atom in the DFT code (1 atoms): 10 s on 8 vCPUs (AMD EPYC).", "PBEsol points that settle a minimum, and its search for lower states, in the DFT code, 2 runs (65 atoms): 231 to 545 s each on 16 vCPUs (AMD EPYC, Intel Xeon Platinum 8488C).", "PBEsol points that settle a saddle, and its search for lower states, in the DFT code (65 atoms): 544 s on 16 vCPUs (Intel Xeon).", "RPBE relaxation of a bulk metal in the DFT code (1 atoms): 7 s on 8 vCPUs (AMD EPYC).", "RPBE relaxation of a clean slab, 2 runs (64 atoms): 103 to 473 s each on 16 vCPUs (Intel Xeon, Intel Xeon 6975P-C).", "RPBE single point of a clean slab, with the search for lower states, in the DFT code (64 atoms): 410 s on 16 vCPUs (Intel Xeon).", "RPBE states of a free atom in the DFT code (1 atoms): 9 s on 8 vCPUs (AMD EPYC).", "RPBE points that settle a minimum, and its search for lower states, in the DFT code, 2 runs (65 atoms): 490 to 570 s each on 16 vCPUs (AMD EPYC 9755, Intel Xeon Platinum 8375C).", "RPBE points that settle a saddle, and its search for lower states, in the DFT code (65 atoms): 406 s on 16 vCPUs (Intel Xeon 6975P-C)."]}